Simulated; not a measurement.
{"material": "amorphous Zr₉₁Al₉ oxynitride with 23% N", "family": "amorphous high-κ oxides", "design": {"base": "Zr", "second": "Al", "second_percent": 9, "third": null, "third_percent": 0, "fourth": null, "fourth_percent": 0, "nitrogen": 23}, "nominal_atomic_percent": {"Al": 3.27, "N": 14.65, "O": 49.03, "Zr": 33.05}, "method": "One cell of this glass, which learned potentials quenched from the melt and DFT then relaxed. One cell's values scatter about the glass's. Springs kept the hot anions from pairing. So fast a quench leaves more disorder than a real glass has, and the composition may really crystallise or unmix. VASP then calculated the cells in r²SCAN+rVV10 at one k-point, without spin. A cell counts as relaxed if no force is over 0.15 eV/Å. A learned potential proposes how the ions follow a strain or a field, and directions in which it slides are pinned. That can leave one cell's modulus a fifth too high. The moduli are Voigt's averages, an upper bound. Neighbours are counted within 1.32 times the cation's usual distance to its three nearest anions, and their means are over the cations. The mean bond length averages each kind of bond's median. The formation energy is from the elements' crystals and molecules, whose runs had their own cutoff and k-meshes, with no correction. The electrons' responses are plain r²SCAN's. The spectrum is of independent electrons on a finer mesh, with the empty bands raised by HSE06's shift. Tauc's line is fitted where α is 30,000 to 200,000 per cm, and no gap is given where it ends well below the cells' lowest transitions. The index is at 633 nm, from ε∞ in a finite field, with that spectrum's dispersion.", "check_against_measurements": {"summary": "Against measurements on dense films and bulk glasses of oxides and oxynitrides, this method's mean error, and its root-mean-square error in a change, were: density 1% low and 5% (45 cases); Young's modulus 18% low and 21% (29 cases); index 1% high and 3% (34 cases); dielectric constant κ 3% low and 37% (76 cases); Tauc gap 13% low and 23% (31 cases, and 1 with no value). Over amorphous materials of all sorts, they were 1% high and 2% for 50 bond lengths, and 1% high and 13% for 53 coordination numbers. No formation energy or thermal conductivity was compared.", "properties": {"density": {"bar": "met", "least_change_taken_as_resolved": "12%"}, "Young's modulus": {"bar": "missed, with an error in a change of 21% (23% among films), against a bar of 11% and 64% for predicting no change", "least_change_taken_as_resolved": "26%"}, "refractive index": {"bar": "missed, with an error in a change of 4.1% among films, against a bar of 3.5% and 19% for predicting no change", "least_change_taken_as_resolved": "7%"}, "dielectric constant κ": {"bar": "missed, with an error in a change of 37% (45% among films), against a bar of 15% and 90% for predicting no change", "least_change_taken_as_resolved": "57%"}, "Tauc gap": {"bar": "missed, with an error in a change of 23%, against a bar of 9% and 39% for predicting no change", "least_change_taken_as_resolved": "26%"}, "mean bond length": {"bar": "missed, with an error in a change of 2.7% among films, against a bar of 2% and 22% for predicting no change", "least_change_taken_as_resolved": "4%"}, "mean coordination number": {"bar": "missed, with an error in a change of 13% (15% among films), against a bar of 10% and 69% for predicting no change", "least_change_taken_as_resolved": "17%"}}}, "known_limit": "In the comparison with measurements, five of nine films with much La or Zr had a calculated κ of 1.6 to 1.8 times the measured one, though two of LaLuO₃ had a third too little. So a rise in κ that comes from adding either may not be real.", "atoms_in_the_cell": {"Al": 3, "N": 15, "O": 50, "Zr": 34}, "density_g_per_cm3": 5.402, "youngs_modulus_gpa": 127.143, "mean_coordination": 6.162, "mean_bond_length_angstrom": 2.123, "formation_energy_ev_per_atom": -3.123, "bulk_modulus_gpa": 114.738, "shear_modulus_gpa": 48.332, "failures": [], "structure_from_the_learned_potential": {"cubic_cell_side_angstrom": 10.875, "positions_angstrom": {"Al": [[3.22, 9.945, 1.717], [6.029, 6.997, 4.924], [9.925, 1.182, 10.607]], "N": [[9.207, 8.14, 6.246], [4.166, 1.383, 5.327], [1.205, 2.278, 3.623], [8.291, 4.442, 2.296], [3.122, 8.034, 1.704], [0.47, 2.242, 0.852], [2.565, 4.056, 6.273], [10.579, 10.715, 4.451], [6.804, 3.045, 5.064], [2.84, 5.964, 9.574], [10.764, 4.723, 9.887], [5.534, 5.623, 0.733], [8.013, 5.606, 10.689], [4.319, 7.625, 4.513], [2.079, 6.759, 6.527]], "O": [[8.01, 5.331, 5.635], [6.438, 0.375, 4.546], [9.211, 0.252, 1.21], [10.489, 5.021, 4.695], [2.259, 9.067, 9.061], [0.37, 9.914, 7.398], [1.495, 1.51, 6.2], [2.528, 3.363, 8.833], [1.682, 10.535, 2.462], [9.814, 2.502, 5.666], [3.217, 0.753, 8.509], [0.604, 0.02, 10.472], [9.032, 10.84, 9.562], [8.546, 5.495, 8.097], [3.999, 10.091, 3.353], [10.814, 1.9, 8.9], [4.544, 8.188, 10.135], [7.85, 2.867, 7.71], [3.229, 2.454, 0.176], [5.619, 2.965, 10.441], [0.066, 6.848, 8.154], [0.706, 4.525, 2.195], [9.138, 6.972, 3.559], [5.671, 5.342, 8.818], [5.945, 0.272, 9.836], [0.526, 8.113, 3.78], [0.435, 7.952, 10.582], [2.279, 6.172, 3.635], [6.334, 6.552, 3.239], [3.669, 1.752, 2.597], [6.571, 8.491, 5.723], [10.044, 6.336, 1.252], [5.853, 10.653, 7.129], [10.818, 4.334, 7.171], [6.549, 8.81, 8.929], [9.012, 1.91, 3.2], [3.153, 4.789, 1.233], [6.26, 2.278, 2.11], [5.422, 5.748, 6.049], [7.4, 8.092, 0.588], [8.808, 2.748, 10.631], [3.604, 10.714, 0.203], [6.418, 10.693, 1.312], [4.339, 4.483, 3.705], [4.084, 8.989, 7.154], [5.326, 2.9, 7.392], [8.44, 0.159, 6.702], [2.498, 9.756, 5.324], [8.12, 9.481, 3.199], [8.967, 8.41, 9.127]], "Zr": [[10.741, 0.86, 2.568], [2.574, 8.315, 3.735], [3.427, 5.727, 5.394], [5.075, 1.302, 0.59], [7.954, 6.583, 1.953], [2.545, 7.664, 10.544], [10.774, 9.442, 9.31], [10.111, 4.103, 0.854], [7.564, 0.458, 2.845], [2.085, 8.679, 7.052], [9.788, 6.569, 9.923], [4.336, 6.141, 2.368], [6.747, 1.504, 6.497], [2.502, 0.722, 4.243], [9.596, 3.507, 8.622], [7.501, 9.925, 10.562], [0.156, 6.231, 3.09], [3.424, 2.308, 7.079], [10.443, 0.611, 6.252], [4.924, 9.801, 5.336], [4.543, 9.884, 8.951], [8.551, 3.704, 4.283], [0.81, 3.376, 5.367], [9.563, 8.855, 4.368], [1.601, 5.281, 8.085], [9.702, 6.165, 6.499], [7.071, 3.976, 0.627], [6.252, 6.831, 10.061], [2.117, 3.075, 1.891], [6.706, 4.567, 7.168], [1.855, 1.533, 9.84], [5.142, 2.635, 3.881], [7.779, 9.195, 7.283], [3.985, 4.387, 10.253]]}}, "structure_relaxed_by_dft": {"cubic_cell_side_angstrom": 10.882, "positions_angstrom": {"Al": [[3.245, 9.951, 1.72], [6.029, 7.0, 4.915], [9.921, 1.174, 10.559]], "N": [[9.195, 8.152, 6.277], [4.167, 1.381, 5.328], [1.214, 2.241, 3.611], [8.305, 4.456, 2.299], [3.139, 8.038, 1.7], [0.493, 2.233, 0.833], [2.566, 4.063, 6.261], [10.622, 10.736, 4.464], [6.809, 3.024, 5.035], [2.865, 5.968, 9.532], [10.765, 4.714, 9.908], [5.487, 5.607, 0.697], [8.013, 5.649, 10.733], [4.318, 7.626, 4.504], [2.058, 6.74, 6.507]], "O": [[8.023, 5.322, 5.647], [6.435, 0.337, 4.547], [9.184, 0.268, 1.149], [10.498, 5.031, 4.713], [2.238, 9.055, 9.079], [0.383, 9.921, 7.397], [1.495, 1.533, 6.21], [2.498, 3.35, 8.82], [1.684, 10.476, 2.48], [9.825, 2.499, 5.638], [3.221, 0.754, 8.531], [0.581, 0.016, 10.455], [9.032, 10.827, 9.513], [8.571, 5.481, 8.115], [4.006, 10.091, 3.361], [10.801, 1.899, 8.898], [4.528, 8.191, 10.136], [7.861, 2.865, 7.686], [3.242, 2.497, 0.176], [5.636, 2.988, 10.433], [0.087, 6.86, 8.171], [0.671, 4.478, 2.272], [9.153, 6.998, 3.581], [5.716, 5.396, 8.803], [5.968, 0.282, 9.859], [0.528, 8.073, 3.93], [0.439, 7.95, 10.612], [2.288, 6.196, 3.612], [6.346, 6.55, 3.232], [3.678, 1.719, 2.576], [6.568, 8.481, 5.735], [10.076, 6.338, 1.269], [5.874, 10.648, 7.143], [10.83, 4.318, 7.167], [6.551, 8.825, 8.962], [9.044, 1.918, 3.161], [3.089, 4.853, 1.226], [6.262, 2.307, 2.101], [5.427, 5.734, 6.02], [7.365, 8.118, 0.624], [8.819, 2.765, 10.618], [3.61, 10.733, 0.208], [6.406, 10.718, 1.341], [4.303, 4.468, 3.672], [4.08, 8.992, 7.179], [5.328, 2.915, 7.383], [8.447, 0.16, 6.676], [2.522, 9.741, 5.335], [8.209, 9.528, 3.148], [8.974, 8.384, 9.166]], "Zr": [[10.753, 0.843, 2.555], [2.554, 8.333, 3.727], [3.434, 5.727, 5.376], [5.085, 1.322, 0.583], [7.974, 6.627, 1.974], [2.541, 7.646, 10.554], [10.789, 9.424, 9.307], [10.118, 4.086, 0.878], [7.563, 0.485, 2.857], [2.08, 8.655, 7.068], [9.812, 6.567, 9.959], [4.321, 6.163, 2.35], [6.753, 1.502, 6.493], [2.498, 0.688, 4.251], [9.59, 3.516, 8.621], [7.532, 9.962, 10.618], [0.154, 6.227, 3.111], [3.426, 2.308, 7.096], [10.457, 0.618, 6.278], [4.919, 9.788, 5.35], [4.546, 9.902, 8.971], [8.56, 3.718, 4.288], [0.815, 3.372, 5.356], [9.582, 8.88, 4.401], [1.611, 5.268, 8.074], [9.708, 6.179, 6.519], [7.063, 4.004, 0.633], [6.264, 6.885, 10.061], [2.135, 3.09, 1.901], [6.703, 4.573, 7.181], [1.846, 1.559, 9.861], [5.122, 2.625, 3.875], [7.771, 9.221, 7.314], [3.992, 4.422, 10.291]]}}, "run_times": ["melt and quench on the learned potential PET-MAD-S 1.6 (with VASP's single points, to correct its pressure), 6 runs (99 to 102 atoms): 6,214 to 12,239 s each on 4 vCPUs (AMD EPYC).", "r²SCAN+rVV10 relaxation in VASP, 6 runs (99 to 102 atoms): 265 to 603 s each on 16 vCPUs (AMD EPYC, Intel Xeon).", "r²SCAN response to a field in VASP, 4 runs (99 to 102 atoms): 1,186 to 2,412 s each on 16 vCPUs (AMD EPYC, Intel Xeon).", "r²SCAN+rVV10 force constants in VASP, 4 runs (99 to 102 atoms): 496 to 761 s each on 16 vCPUs (AMD EPYC).", "r²SCAN+rVV10 elastic constants in VASP, 6 runs (99 to 102 atoms): 742 to 1,518 s each on 16 vCPUs (AMD EPYC, Intel Xeon).", "HSE06 levels in VASP, 4 runs (99 to 102 atoms): 193 to 289 s each on 16 vCPUs (AMD EPYC, Intel Xeon).", "r²SCAN optical spectrum in VASP, 4 runs (99 to 102 atoms): 682 to 1,298 s each on 16 vCPUs (AMD EPYC, Intel Xeon)."]}